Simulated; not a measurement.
{"formula": "Ti6MoCo5", "space_group": "Immm", "property": "magnetic moments under pressure", "method": {"name": "r²SCAN, from cells of slightly less and more volume with the shape and atoms relaxed, at 0 K", "program": "dft", "known_error": "In our tests of r²SCAN on three strongly magnetic metals, the net moment's fall with pressure was within 12% of the measured one in two of them, but three times too small in YFe₂, and in 29 crystals whose d ln m/d ln V was 1 or more, another meta-GGA found no magnetic order in half, and typically differed by a factor of two in the rest."}, "notes": ["The remaining notes are on the crystal's structure and ground state.", "r²SCAN puts the magnetic metals Cr, Fe and Co too low in energy beside many of their compounds, so one that has been made can seem unstable, most of all where that element is among its competing phases.", "r²SCAN can give a metal moments that are too large, or that the real one lacks, and can choose the wrong order."], "structure": {"cell": {"a": 4.263, "b": 6.022, "c": 12.788}, "sites": [["Ti", "4g", 0, 0.2533, 0], ["Ti", "8l", 0, 0.2486, 0.332], ["Mo", "2b", 0, 0.5, 0.5], ["Co", "2c", 0.5, 0.5, 0], ["Co", "4i", 0, 0, 0.1687], ["Co", "4j", 0.5, 0, 0.3318]], "relaxed_in": "r²SCAN", "starting_structure": "a calculated one from the Alexandria database"}, "values": {"log_moment_slope_with_log_volume": 2.64, "hydrostatic_bulk_modulus_GPa": 159}, "ground_state": {"method": "r²SCAN", "program": "dft", "energy_above_hull_meV_per_atom": 10, "magnetic_order": "ferromagnetic"}, "notes_on_the_results": {"notes": ["With 2% less and more volume (steps of 0.02 in ln V), and the shape and atoms relaxed, in the same magnetic order, the pressure changes by +3.33 and −3.04 GPa, which is a bulk modulus of 159 GPa. Each 1% of volume changes a by 0.33%, b by 0.34% and c by 0.33%.", "The integral of the spin density's size, which is 0.83 μB per atom, changes by −5.23% when squeezed and by +5.33% when stretched, so d ln m/d ln V is 2.64. The net moment changes by +0.002 and −0.006 μB per formula unit."]}, "run_times": {"this_property": ["r²SCAN relaxation in a fixed cell, 6 runs (12 atoms, 540 k-points, spin-polarised): from 18 s (1 step) to 80 s (3 steps) on 16 vCPUs, summing to 4.6 min."]}}